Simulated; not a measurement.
{"formula": "MnGeTeO6", "space_group": "P-31c", "property": "effective masses", "method": {"name": "r²SCAN+U without spin–orbit coupling or phonons, as the bare bands' conductivity masses, averaged over each edge's carriers at 300 K", "program": "The DFT code and BoltzTraP2 26.3.1"}, "notes": ["A carrier's mass is the harmonic mean over directions.", "The distance to the next band is the least at one k-point, among the states within 0.1 eV of the edge.", "The moments are held in their order, which a real crystal may have lost at 300 K. Another order, even of nearly the same energy, can halve or double a heavy mass.", "These masses can depend strongly on the U, and with the same U two codes differed by a quarter in one of our tests. Real carriers in such a crystal may hop as small polarons, which are left out.", "The remaining notes are on the crystal's structure and ground state.", "In our tests on oxides of divalent Mn or Ni, the gap in r²SCAN with a U was mostly too narrow, by up to 1.8 eV.", "r²SCAN+U can choose the wrong magnetic order, or give one to a crystal that really has none."], "caution": "Some of these results are doubtful; see the notes after them.", "structure": {"cell": {"a": 5.012, "c": 9.389}, "sites": [["Mn", "2b", 0, 0, 0], ["Ge", "2c", "1/3", "2/3", 0.25], ["Te", "2d", "2/3", "1/3", 0.25], ["O", "12i", 0.0046, 0.3655, 0.1383]], "relaxed_in": "r²SCAN+U (U = 1.7 eV on Mn)", "starting_structure": "a calculated one from the Alexandria database"}, "values": {"electron_mass_mₑ": 0.38, "electron_masses_by_direction_mₑ": {"in the ab plane": 0.34, "along c": 0.48}, "electron_density_of_states_mass_mₑ": 0.38, "effective_density_of_conduction_states_at_300_K_per_cm3": 5.8e+18, "conduction_bottom_at": "Γ", "distance_to_the_next_conduction_band_of_its_spin_eV": 1.08, "hole_mass_mₑ": 19, "hole_masses_by_direction_mₑ": {"in the ab plane": 15, "along c": 37}, "hole_density_of_states_mass_mₑ": 27, "effective_density_of_valence_states_at_300_K_per_cm3": 3.5e+21, "valence_top_at": "Γ", "distance_to_the_next_valence_band_of_its_spin_eV": 0.0}, "ground_state": {"method": "r²SCAN+U", "program": "dft", "energy_above_hull_meV_per_atom": 0, "magnetic_order": "antiferromagnetic"}, "notes_on_the_results": {"notes": ["Two bands of one spin meet at the valence top, to within 5 meV.", "The remaining notes are on the crystal's structure and ground state.", "In rougher runs, whose k-points may differ, another magnetic order lies only 1.4 meV per Mn above the one that is given, and has a gap in r²SCAN+U that is about 0.4 eV narrower."], "on_the_method": {"known_error": "We have no test on magnets or on bands as narrow as its holes', whose masses depend strongly on the functional and the U, and whose real carriers often hop as small polarons."}}, "run_times": {"this_property": ["r²SCAN+U single point with band energies, 5 runs (18 atoms, 256 k-points, spin-polarised): from 17 s (bands at 56 k-points) to 44 s (bands at 320 k-points) on 16 vCPUs (AMD EPYC), summing to 2.4 min.", "BoltzTraP2, band interpolation and Boltzmann transport (18 atoms, 6 bands, 303 irreducible k-points): 7 s on 4 vCPUs (AMD EPYC).", "Together these used 39 vCPU-minutes."]}}